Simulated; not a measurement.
{"step": "H2* + Cl* → HCl* + H*", "covered_by": "Cl*, 10 in the cell, or 8.9 a nm²", "face": "Mo(110)", "about": "Part of a network of reactions for the thermal atomic layer deposition of Mo on itself. The slab was cut from the crystal at rev-vdW-DF2's lattice (a = 3.149 Å), and is 6.7 Å thick, with its lowest 50% of atoms held. In rev-vdW-DF2's tests of this slab with Cl, CO and an adatom, a finer k-mesh than the energies' moved an energy of adsorption by up to 0.03 eV (1.5%), a wider cell (where the site was the same) by 0.02 eV (0.8%), and more held layers by 0.02 eV (0.9%), where the percentages are of those energies' mean size. ", "method": "Plane-wave PAW DFT in our DFT code. rev-vdW-DF2 made the structures and vibrations, from starts that learned potentials proposed, and r²SCAN+rVV10, optB88-vdW and RPBE are single points on those structures. optB88-vdW is close kin to rev-vdW-DF2, so their agreement shows little. RPBE has no dispersion, so it binds large fragments too weakly, to the slab and to each other. A star marks what is adsorbed. Energies are electronic, with no zero-point energy unless they say so. PET-MAD ran with D3 dispersion. The slab is Mo64, with its lowest 32 atoms held, in a cell of 1.12 nm² by 25 Å, with a dipole correction. Its k-mesh is 2×2 shifted for structures and 3×3 for energies, which are extrapolated from a Gaussian smearing of 0.2 eV. Each energy had a search for lower electronic states. rev-vdW-DF2's also tested for a magnet, and the other methods have spin only where it found one. In a bond or a structure the slab's atoms are marked (s) and the layer's (l), and z is from the slab's highest atom under the layer alone. Atoms count as bonded within 1.22 times the sum of their covalent radii plus 0.1 Å, and hollows of different stacking aren't told apart. Wavenumbers are with the slab held still, so by the reduced mass the stretch of a bond to one of its atoms is too low, by up to about half where that atom is much the lighter. The layer is held still too, so the stretch of a heavy atom's bond to one of its light atoms can be several times too low. The layer's copies are spectators, and whatever the equation names is added to them. Every structure has that same count, which stay whole on the slab but are arranged anew, and its energy is taken against the layer alone, as its own search arranged it, which needn't be the lowest way. What is added can squeeze the spectators into the rest of a small cell, which can cost more than on a wide face at this coverage. Only a metal atom that is added, bare or in a complex, may bond to spectators, and not if one of its ligands is their like. Any other bond to one counts as another species, and so as another step. Whether such a layer would form, or last at a process's temperature, isn't tested here. Each reactant and product is at its lowest found, in a cell of its own with the whole layer. But H2* was sought by landing the free molecule, so a lower form may lie behind a barrier. A path may pass through such a form, and the values still count from the given one.", "the_layer_alone_in_rev-vdW-DF2": {"copies_by_their_bonds": {"Cl to 3 Mo": 10}}, "search": "The learned potential PET-MAD began 18 scans and 40 guesses with the bonds half made, tried tops in 80 further arrangements of the spectators, and refined the lowest. DFT tried 2 of its lowest paths, and a lower one may exist. Moves between sites, of the spectators too, are taken to be faster than the step.", "known_errors": ["Against 15 barriers of small molecules on Ru, Rh, Ir and NiAl, derived from measurements (three are those of functionals that match molecular beams, one of them RPBE), the mean absolute error was 0.41 eV (46% of the mean size) in rev-vdW-DF2, 0.50 (55%) in r²SCAN+rVV10, 0.35 (39%) in optB88-vdW and 0.16 (18%) in RPBE. On average rev-vdW-DF2 put the 7 from the gas 0.56 eV (77%) too low, the 5 splittings on the surface 0.29 eV (31%) too low and the 3 recombinations 0.28 eV (22%) too high. In rev-vdW-DF2, 29 differences between them of over 0.2 eV (0.87 on average) were 58% off, and 86% had the right sign. So rev-vdW-DF2 missed our pass mark (0.2 eV and 25%, with differences under 50% off and 85% right in sign). RPBE met it. Trends between faces are barely tested. No measured case had a halogen, a precursor or a large ligand, or was on Mo or a silicide.", "That check is of clean faces. Among spectators only two values were checked, water's binding among O on Ru and CO's barrier to burning among O on Rh (with 0.44 of a layer, against the measured 0.5), and the mean absolute error was 0.18 eV (20% of the mean size) in rev-vdW-DF2, 0.33 (37%) in r²SCAN+rVV10, 0.18 (21%) in optB88-vdW and 0.27 (30%) in RPBE. These are too few for a pass.", "A lower arrangement may exist. A fragment that is no step's reactant has seldom had such a start.", "Of 161 random states and tops on covered faces, a search twice as long from another seed found one lower by over 0.1 eV for 29 (18%), by 1.12 eV at most, and only a higher one for 25. It found one for 1 of the 2 that had none.", "In 14 random cases with no spin in the narrower cells, VASP's r²SCAN+rVV10 gave the saddles' heights over their two ends within 0.008 eV of this program's on average (1.0% of their mean size), and 0.04 eV at worst."], "outcome": "The top is a saddle that was converged on DFT's forces, with a negative curvature along its mode. DFT relaxations from its two sides gave the structures before and after it. Those could stop at 0.05 eV/Å, so either may be a shelf and no true minimum.", "top_above_the_reactants_eV": {"covered": {"rev-vdW-DF2": 0.96, "r²SCAN+rVV10": 1.18, "optB88-vdW": 0.95, "RPBE": 0.86, "range": "0.32 eV, 32% of their mean size (0.23 eV without RPBE)"}}, "top_above_the_products_eV": {"covered": {"rev-vdW-DF2": 0.67, "r²SCAN+rVV10": 0.83, "optB88-vdW": 0.68, "RPBE": 1.1, "range": "0.43 eV, 52% of their mean size (0.16 eV without RPBE)"}}, "reaction_energy_eV": {"covered": {"rev-vdW-DF2": 0.29, "r²SCAN+rVV10": 0.35, "optB88-vdW": 0.27, "RPBE": -0.24, "range": "0.59 eV, 205% of their mean size (0.08 eV without RPBE)", "signs": "differ, but only by RPBE's"}, "clean": {"rev-vdW-DF2": 1.48, "r²SCAN+rVV10": 1.55, "optB88-vdW": 1.48, "RPBE": 1.31}}, "rates": {"about": "By transition-state theory, at kT/h over the highest in free energy of the top and the two sides, with no tunnelling, diffusion or count of equivalent paths. Where two fragments meet, a constant is per site, and is to be multiplied by both coverages. The adsorbate's atoms vibrate harmonically on a rigid slab, with imaginary modes and those under 50 cm⁻¹ raised to that, which understates the entropy of what is loosely bound. They leave out the layer's own vibrations and the entropy of its arrangements.", "°C": [200, 300, 400], "forward": {"rev-vdW-DF2_zero_point_change_to_the_top_eV": 0.01, "rev-vdW-DF2_prefactor_over_the_top_at_300_°C_per_s": "6.1e+09", "log10_rate_constant_per_s": {"rev-vdW-DF2": [-0.3, 1.3, 2.4], "r²SCAN+rVV10": [-2.6, -0.6, 0.8], "optB88-vdW": [-0.2, 1.4, 2.5], "RPBE": [0.8, 2.2, 3.2], "range": [3.4, 2.8, 2.4], "range_without_RPBE": [2.4, 2.0, 1.7]}}, "backward": {"rev-vdW-DF2_zero_point_change_to_the_top_eV": -0.06, "rev-vdW-DF2_prefactor_over_the_top_at_300_°C_per_s": "1.2e+11", "log10_rate_constant_per_s": {"rev-vdW-DF2": [4.7, 5.8, 6.5], "r²SCAN+rVV10": [2.9, 4.3, 5.3], "optB88-vdW": [4.6, 5.7, 6.4], "RPBE": [0.0, 1.9, 3.3], "range": [4.7, 3.9, 3.2], "range_without_RPBE": [1.8, 1.5, 1.2]}}}, "in_rev-vdW-DF2": {"apart": {"H2*": "it lies clear of the slab", "Cl*": "Cl to 3 Mo", "HCl*": "it lies clear of the slab", "H*": "H to 3 Mo"}, "along_the_path": {"before": {"eV_against_the_top_on_the_structures_mesh": -0.29, "parting_H1–H2_Å": 0.86, "forming_H1–Cl3_Å": 2.23, "bonded": "H to 1 Mo (×2); Cl to 1 Mo"}, "top": {"eV_against_the_top_on_the_structures_mesh": 0.0, "parting_H1–H2_Å": 1.15, "forming_H1–Cl3_Å": 1.48, "bonded": "H to 2 Mo; Cl to 1 Mo"}, "after": {"eV_against_the_top_on_the_structures_mesh": -0.27, "parting_H1–H2_Å": 2.59, "forming_H1–Cl3_Å": 1.29, "bonded": "H to 3 Mo"}}, "at_the_top": {"bonds_to_the_slab_Å": {"H2–Mo(s)": [1.83, 2.03], "Cl3–Mo(s)": [2.68]}, "own_bonds_Å": {"H1–Cl3": 1.48}, "bader_charge_e": -0.48, "bader_charges_e": {"H1": 0.28, "H2": -0.34, "Cl3": -0.43}, "work_function_eV": {"the_layer_alone": 4.63, "with_it": 5.11}, "wavenumbers_cm-1": "362i 112 186 254 604 717 890 1108 1543", "to_the_nearest_spectators_Å": ["H2–Cl(l) 2.62", "H2–Cl(l) 2.63", "Cl3–Cl(l) 3.01"], "structure_Å": "H1 0.00 0.00 1.78; H2 0.83 0.61 1.27; Cl3 -1.25 -0.54 2.37; Mo(s) 0.59 1.92 -0.27; Mo(s) 1.48 -0.51 -0.03; Mo(s) -1.31 -0.62 -0.30; Cl(l) 3.28 -0.12 1.84; Cl(l) -0.59 2.78 1.67; Cl(l) -3.67 1.07 1.63"}}, "notes": ["H2* is bound differently on the clean face (H to 1 Mo (×2)), so the two faces' values are of unlike states.", "HCl* is bound differently on the clean face (Cl to 1 Mo), so the two faces' values are of unlike states."], "doubts": ["Some of these results are doubtful; see the notes after them."], "notes_on_the_results": {"doubts": ["On PET-MAD 17 of 40 starts of H2* on the clean face broke up, so it may split as it lands. Its state is only the lowest that stayed whole.", "In rev-vdW-DF2 4 of 5 starts of HCl* on the clean face didn't stay as they were. The lowest of those became Cl* + H*, 2.54 eV below the given state, which may be short-lived."]}, "run_times": ["a search for a fragment's layers with the learned potential PET-MAD (80 atoms): 1,005 s on 16 vCPUs (AMD EPYC).", "anneals by molecular dynamics, and relaxations with a learned potential, and not DFT (74 atoms): 76 s on one shared H100.", "relaxations with a learned potential, and not DFT (74 atoms): 2 s on one shared H100.", "rev-vdW-DF2 relaxation of a slab in our DFT code, 5 runs (74 atoms): 46 to 83 s each on 16 vCPUs (AMD EPYC).", "rev-vdW-DF2 single point on a slab in our DFT code, with a search for lower electronic states, 4 runs (74 to 77 atoms): 24 to 526 s each on 16 vCPUs (AMD EPYC).", "a search for a fragment's poses with the learned potential PET-MAD (66 atoms): 113 s on 16 vCPUs (AMD EPYC).", "a search for a step's saddles with the learned potential PET-MAD, 2 runs (67 to 77 atoms): 364 to 1,439 s each on 16 vCPUs (AMD EPYC).", "a search for a fragment's poses among spectators with the learned potential PET-MAD (76 atoms): 262 s on 16 vCPUs (AMD EPYC).", "rev-vdW-DF2 search for a saddle and its ends in our DFT code, with the learned potential PET-MAD choosing the steps (77 atoms): 636 s on 16 vCPUs (AMD EPYC).", "r²SCAN+rVV10 single point on a slab in our DFT code, with a search for lower electronic states, 2 runs (74 to 77 atoms): 129 to 152 s each on 16 vCPUs (AMD EPYC).", "optB88-vdW single point on a slab in our DFT code, with a search for lower electronic states, 2 runs (74 to 77 atoms): 42 to 43 s each on 16 vCPUs (AMD EPYC).", "RPBE single point on a slab in our DFT code, with a search for lower electronic states, 2 runs (74 to 77 atoms): 31 to 41 s each on 16 vCPUs (AMD EPYC).", "rev-vdW-DF2 force constants of an adsorbate by finite differences in our DFT code (77 atoms): 226 s on 16 vCPUs (AMD EPYC)."]}